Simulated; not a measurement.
{"formula": "TaNb4Se2S2", "space_group": "C2/m", "property": "Bader charges", "method": {"name": "r²SCAN, with Bader's analysis of the density", "program": "our DFT code", "known_error": "In our tests on over 100 crystals, our DFT code's and VASP's mean charges of an element differed by 0.01 e in the median, and by about 0.3 e at most, in perchlorates, where our DFT code's match a calculation with all the electrons."}, "notes": ["Sites are numbered by element in the order of the structure's list, and are given only where an element's atoms differ by 0.05 e or more.", "A Bader charge is not an oxidation state: in a salt it's usually smaller, and in an alloy it also counts how the atoms share the space.", "Our own script averages the atoms' charges, and gives any maximum of the density on a bond between two like atoms of a non-metal or metalloid to those atoms.", "Electrons between the atoms, as in an electride, count as an atom's unless the density has a maximum there.", "The values leave out spin–orbit coupling."], "structure": {"cell": {"a": 13.739, "b": 3.383, "c": 9.54, "beta": 133}, "sites": [["Ta", "2a", 0, 0, 0], ["Nb", "4i", 0.3052, 0, 0.6811], ["Nb", "4i", 0.3732, 0, 0.0757], ["Se", "4i", 0.0569, 0, 0.3505], ["S", "4i", 0.2635, 0, 0.2009]], "relaxed_in": "r²SCAN", "starting_structure": "a calculated one, made by putting other elements into a structure from the Materials Project or the Crystallography Open Database and relaxing it with the learned potential PET-OMat"}, "values": {"mean_charges_e": {"Ta": 0.5, "Nb": 1.01, "Se": -1.02, "S": -1.25}, "charges_of_unlike_sites_e": {"Nb1": 0.98, "Nb2": 1.04}, "mean_basin_volumes_Å3": {"Ta": 15.6, "Nb": 14.6, "Se": 23.9, "S": 20.2}}, "ground_state": {"method": "r²SCAN", "program": "our DFT code", "energy_above_hull_meV_per_atom": 40, "magnetic_order": "none"}, "run_times": {"this_property": ["Our DFT code, r²SCAN single point with Bader charges (9 atoms, 576 k-points): 15 s on 16 vCPUs (AMD EPYC)."]}}